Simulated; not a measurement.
{"film": "amorphous InGaZnO₄", "defect": "an oxygen vacancy", "method": "Plane-wave PAW DFT in VASP 6.6.1, with the potentials In_d, Ga_d_GW, Zn, O and H, at 450 eV, in a periodic amorphous cell of about 72 metal atoms, made self-consistent at the one k-point (¼, ¼, ¼). Each run begins with a rough one in PBEsol, which in a charged cell gives a BRMIX warning, as it starts from neutral atoms. Every run is a single point at a structure that r²SCAN relaxed in our DFT code, in a cell that a learned potential had quenched. A defect's structure is a minimum from a search about one site. It needn't be the lowest there, nor its charge the stable one. The cell has one defect for about 100 O, and a uniform background cancels any charge. Its O are matched to the perfect film's by the least movement, which also names any vacant site, and a distance from the defect is from the nearest of that site and its H. r²SCAN and LAK are meta-GGAs, and HSE06 is a screened hybrid. A shift is a core electron's binding energy, as XPS sees it, less its element's mean in the perfect cell. An initial-state shift has no hole, and is that of the depth of r²SCAN's 1s level, for the metals too. A shift with the hole comes from the cost in total energy of taking an electron from one atom's O 1s, In 3d, Ga 2p or Zn 2p shell and out of the cell, while the valence electrons relax, without spin, and the atoms and the other core electrons are held. That cost less the 1s level's depth is set against its mean over eight O, or two atoms of that metal, drawn at random from the perfect cell, and the difference is added to the initial-state shift. A defect's cell is aligned with the perfect one on the levels of the half of the atoms that lie furthest from the defect. The atoms described are any hydroxyl's O, the nearest metal to any H on metal and, where electrons are trapped, the nearby metal or pair of metals whose spheres gain most s electrons in r²SCAN. Beside an H, those must also match the metals that hold the electrons in our DFT code. If that leaves no O or no metal, the most changed one is added, which is that within 4 Å whose 1s level the defect moves most, up or down. In, Ga and Zn count as bonded to O within 2.65, 2.35 and 2.5 Å, and to H within 2.45, 2.2 and 2.25, and H to O within 1.3.", "film's_making": "The film is modelled by 8 cubic, periodic and stoichiometric cells of 168 atoms, with no surface and no hydrogen of their own. A learned potential cooled each from a melt, at 10 K/ps from 1,900 to 700 K, at no pressure. r²SCAN relaxed the cells to zero pressure, though a cube keeps a shear stress of about 1 GPa, and aged them: it put a vacancy (neutral, and +2) or a proton at each O, or a hydride beside each metal atom, relaxed, undid that and relaxed again, and kept any form that was over 0.04 eV lower with no O–O or metal–metal bond. A wider search can still find lower ones. A sputtered or ALD film isn't made so, and its structure may differ.", "known_errors": "An initial-state shift can have the wrong sign beside a defect: in our first 450 or so defects, r²SCAN's hole added 0.4 to 1.0 eV at a hydroxyl, and took 0.3 to 1.0 eV from a metal with trapped electrons, 0.2 ± 0.1 from a hydride's metal and 0.1 ± 0.2 from an O beside a vacancy. Beside a charged defect that was alone, with no free carriers, the shifts would be roughly 0.2 eV higher for each positive charge and lower for each negative one, which can be 100% of them, and that isn't added. The few drawn atoms leave the zero of the shifts with a hole unsure by about 0.04 eV, or 8% of a shift of 0.5 eV. In five defects' cells, a cutoff of 600 eV or four k-points moved r²SCAN's shifts by at most 0.01 eV, or 2% of their mean size. Between gases, such shifts were within about 5% of those of PySCF with all electrons, though each metal had only two or three gases. No larger cell was tried, and no second code has repeated a film.", "lab_check": "Against hydroxyls' measured O 1s shifts in eight crystalline hydroxides and oxyhydroxides, r²SCAN's were 14% (0.16 eV) off on average, mostly too small, which passes our bar of 25%. LAK's and HSE06's were 12% off. In amorphous InGaZnO₄, ZnGa₂O₄ and ZnAl₂O₄, seven separations of O 1s from a metal's line, less the same in that metal's own oxide, were 92% (0.23 eV) off in r²SCAN, which misses that bar, though the sources themselves scatter by 0.1 to 0.3 eV. The shifts of metal–metal bonds in GaSe and InSe had the right sign and were 33% too small, but are too few for a test. No shift at a vacancy or a hydride was checked.", "series": "XPS shifts: oxygen vacancies in amorphous InGaZnO₄", "cell": {"name": "cell 6, site 92, from a still later search", "atoms_with_no_defect": "In24 Ga24 Zn24 O96", "side_Å": 12.75, "film's_density_g/cm³": 5.84}, "charge": "+2", "metals_about_the_vacant_site_in_the_perfect_film": "In2Ga2", "atoms_within_4_Å_of_the_defect_or_described_below,_by_their_numbers_in_this_cell,_xyz_in_Å": "the vacant site: 0.00 0.00 0.00; O 127: 1.36 -0.13 -1.33; In 14: 1.70 1.32 0.13; Ga 29: -0.08 -0.86 -2.12; Ga 39: -1.46 1.73 -0.68; O 156: -1.44 0.40 -2.02; O 118: -2.02 -1.20 1.01; In 16: -0.43 -2.40 1.08; O 124: -1.90 1.51 1.12; O 93: 0.18 2.64 -0.71; O 113: -0.42 -2.43 -1.29; O 102: 1.58 -2.73 0.41; O 146: -0.46 0.22 3.18; Ga 37: -2.21 0.00 2.43; O 119: 3.32 -0.10 0.45; O 91: 1.76 2.26 1.96; In 3: 2.93 -1.61 -1.04", "atoms": [{"line": "O 1s of atom 118", "is": "the most changed O within 4 Å", "neighbours_(and_how_many_O_each_metal_has)": "Ga at 1.87 Å (5 O), In at 1.99 Å (5 O), In at 2.17 Å (6 O)", "from_the_defect_Å": 2.56, "in_the_perfect_film": "Ga at 1.86 Å (5 O), In at 2.02 Å (6 O), In at 2.11 Å (6 O)", "moved_from_there_Å": 0.32, "initial-state_shift_in_r²SCAN_eV": -0.28, "of_which_the_change_from_the_perfect_film_eV": 0.51, "shift_with_the_hole_eV": {"r²SCAN": -0.24, "LAK": -0.23, "HSE06": -0.24}}, {"line": "In 3d of atom 14", "is": "the most changed metal within 4 Å", "neighbours": "O at 2.06, 2.08, 2.11, 2.18 and 2.18 Å; nearest metal Zn at 3.24 Å", "from_the_defect_Å": 2.16, "in_the_perfect_film": "O at 2.09, 2.12, 2.13, 2.16, 2.23 and 2.34 Å; nearest metal Ga at 3.05 Å", "moved_from_there_Å": 0.1, "initial-state_shift_in_r²SCAN_eV": 0.31, "of_which_the_change_from_the_perfect_film_eV": 0.6, "shift_with_the_hole_eV": {"r²SCAN": 0.37, "LAK": 0.36, "HSE06": 0.42}}], "other_atoms_within_4_Å": {"columns": "the atom (and its neighbours), its distance from the defect in Å, its initial-state shift in r²SCAN, and the change in that from the perfect film, in eV", "rows": ["O 127 (In2Ga, was In2GaZn) 1.91 0.28 0.35", "Ga 29 (4 O, was 5 O) 2.29 0.34 0.27", "Ga 39 (4 O, was 5 O) 2.36 0.39 0.29", "O 156 (InGa2Zn) 2.51 0.86 0.49", "In 16 (5 O, was 6 O) 2.66 0.35 0.38", "O 124 (InGa2) 2.67 -0.24 0.24", "O 93 (In2GaZn) 2.74 0.95 0.43", "O 113 (In2Ga2) 2.78 0.36 0.35", "O 102 (In2GaZn) 3.18 0.29 0.22", "O 146 (InGaZn) 3.22 -0.16 0.13", "Ga 37 (5 O) 3.29 -0.26 0.28", "O 119 (In3Zn) 3.35 0.06 0.09", "O 91 (InGaZn) 3.47 0.21 0.25", "In 3 (6 O) 3.50 -0.02 0.02"]}, "initial-state_shifts_in_r²SCAN_of_the_cell's_95_O": {"mean_change_from_the_perfect_film_of_the_10_within_4_Å_eV": 0.31, "greatest_eV": {"here": 1.05, "at_the_same_sites_in_the_perfect_film": 0.78}, "number_over_+0.8_eV": {"here": 6, "at_the_same_sites_in_the_perfect_film": 0}}, "rough_addition_to_the_shifts_beside_the_defect_if_it_were_alone,_with_no_background_or_free_carriers,_as_a_point_charge_in_the_film's_calculated_static_permittivity_eV": 0.4, "mean_seconds_for_one_hole_on_16_vCPUs,_with_the_last_two_starting_from_r²SCAN's_orbitals": {"the start in PBEsol": 270, "r²SCAN": 388, "LAK": 456, "HSE06": 2540}, "run_times": ["r²SCAN ground state, with core levels and field gradients, in VASP, 2 runs (167 to 168 atoms): 497 to 641 s each on 16 vCPUs (Intel Xeon).", "single points with a core hole in r²SCAN, then LAK, then HSE06, in VASP, 2 runs (167 atoms): 3,587 to 3,725 s each on 16 vCPUs (AMD EPYC, Intel Xeon).", "LAK ground state, with core levels and field gradients, in VASP (167 atoms): 734 s on 16 vCPUs (Intel Xeon).", "HSE06 ground state, with core levels and field gradients, in VASP (167 atoms): 2,819 s on 16 vCPUs (Intel Xeon)."]}